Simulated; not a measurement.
{"formula": "Ba4GeSb", "space_group": "Pnma", "property": "Bader charges", "method": {"name": "r²SCAN, with Bader's analysis of the density", "program": "our DFT code", "known_error": "In our tests on over 100 crystals, our DFT code's and VASP's mean charges of an element differed by 0.01 e in the median, and by about 0.3 e at most, in perchlorates, where our DFT code's match a calculation with all the electrons."}, "notes": ["Sites are numbered by element in the order of the structure's list, and are given only where an element's atoms differ by 0.05 e or more.", "A Bader charge is not an oxidation state: in a salt it's usually smaller, and in an alloy it also counts how the atoms share the space.", "Our own script averages the atoms' charges, and gives any maximum of the density on a bond between two like atoms of a non-metal or metalloid to those atoms.", "Electrons between the atoms, as in an electride, count as an atom's unless the density has a maximum there.", "The values leave out spin–orbit coupling."], "caution": "The crystal's structure or ground state is in some doubt; see the notes after the results.", "values": {"mean_charges_e": {"Ba": 1.02, "Ge": -2.16, "Sb": -1.94}, "charges_of_unlike_sites_e": {"Ba1": 1.16, "Ba2": 0.88, "Ba3": 1.09, "Ba4": 0.97}, "mean_basin_volumes_Å3": {"Ba": 34.6, "Ge": 51.4, "Sb": 58.0}}, "structure": {"cell": {"a": 9.365, "b": 5.262, "c": 20.101}, "sites": [["Ba", "4c", 0.0247, 0.25, 0.2105], ["Ba", "4c", 0.0305, 0.25, 0.9384], ["Ba", "4c", 0.1324, 0.25, 0.6479], ["Ba", "4c", 0.1444, 0.25, 0.4392], ["Ge", "4c", 0.2582, 0.25, 0.0634], ["Sb", "4c", 0.2735, 0.25, 0.806]], "relaxed_in": "r²SCAN", "starting_structure": "a calculated one from the Alexandria database"}, "ground_state": {"method": "r²SCAN", "program": "our DFT code", "energy_above_hull_meV_per_atom": 40, "magnetic_order": "antiferromagnetic"}, "notes_on_the_results": {"notes": ["The remaining notes are on the crystal's structure and ground state.", "Only some starts reach its moments, and DFT often gives such a metal moments that the real one lacks, so this one's may not be real."]}, "run_times": {"this_property": ["Our DFT code, r²SCAN single point with Bader charges (48 atoms, 48 k-points, spin-polarised): 16 min on 16 vCPUs (Intel Xeon)."]}}